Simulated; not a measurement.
{"formula": "HfB2", "space_group": "P6/mmm", "property": "optical response and colour of a metal", "method": {"name": "r²SCAN", "program": "dft", "known_error": "In our tests on 21 metals, its reflectance near 633 nm missed the measured one by 4 percentage points in the median, but by 19 to 28 in copper, TiN and AuAl₂, and in an earlier test by 38 in VN."}, "notes": ["The spectrum is that of independent particles, without local fields or spin–orbit coupling. The free electrons' damping isn't calculated, but taken as 0.1 eV. The transitions between bands are smeared by 0.1 eV, and their lifetimes, which would smooth peaks and dips, are left out.", "A reflectance is a flat surface's at normal incidence, and the colour is that of its mirror reflection in daylight. They and ε are means over polarisations. The film is free-standing and has that mean ε, and the sunlight is AM1.5G. The sphere is far smaller than the wavelength, and a value for a range is a mean over photon energy.", "The lowest plasmon is taken as the first energy at which ε₁ rises through zero with an ε₂ under 2, or under 5 if that zero is sharp. The strongest peak of energy loss can lie far higher. Over 8 eV ε₁ often grazes zero, so the plasmon can be many eV wide, and another zero could have counted. Its energy hasn't been tested against measurement."], "structure": {"cell": {"a": 3.136, "c": 3.479}, "sites": [["Hf", "1a", 0, 0, 0], ["B", "2d", "1/3", "2/3", 0.5]], "relaxed_in": "r²SCAN", "starting_structure": "a measured one from the Crystallography Open Database"}, "values": {"unscreened_plasma_energy_of_free_electrons_eV": 4.82, "least_unscreened_plasma_energy_over_polarisations_eV": 4.67, "polarisation_of_plasmon_and_onset": "none, as they are those of the mean ε", "lowest_plasmon_eV": 22.09, "interband_onset_eV": null, "reflectance_percent": {"450 nm": 52, "550 nm": 51, "633 nm": 53, "650 nm": 54}, "permittivity_at_633_nm": {"ε1": 3.2, "ε2": 22}, "interband_ε2": {"0.5 eV": 16, "0.75 eV": 20, "1 eV": 24, "1.25 eV": 26, "1.5 eV": 26, "2 eV": 22, "3 eV": 15, "5 eV": 8.1}, "colour_CIELAB": {"L*": 77, "a*": 1, "b*": 0, "C*": 2}, "sunlight_absorbed_by_an_opaque_piece_percent": 45, "daylight_through_a_10_nm_film_percent": 22, "width_of_hyperbolic_range_eV": 0.0, "absorption_of_a_small_sphere_in_water_um2_per_um3": {"400 to 700 nm": 13, "700 to 1350 nm": 4.8}, "mean_interband_ε2_from_800_to_2500_nm": 23}, "ground_state": {"method": "r²SCAN", "program": "dft", "energy_above_hull_meV_per_atom": 0, "magnetic_order": "none"}, "notes_on_the_results": {"notes": ["The free electrons' plasma energy is 4.82 eV (4.9 across c and 4.7 along c). The mean ε₁ first rises through zero at 0.84 eV, but with an ε₂ of 26 that is too damped to count as a plasmon. The lowest zero that is sharp, or has little loss, is the plasmon at 22.09 eV.", "Up to 8 eV, the mean ε₂ of the transitions between bands has a local peak of 26 at 1.4 eV. It is already over 1 at 0.3 eV, the lowest energy that is looked at, so no onset is given. A clear window, in which it stays under 1 just above the plasmon, is looked for only where the plasmon lies under 5 eV.", "The absorption of a small sphere of it in water has no strong, clear peak between 0.5 and 5 eV, but rises to 54 μm² per μm³ by 5 eV. The sphere's plasmon needs ε₁ near −3.5 and a small ε₂.", "From 4.59 eV to 5.47 eV, ε₁ is negative for one polarisation and positive for another, and that is the widest of several such stretches. But to count as hyperbolic it has to be larger in size than ε₂ in both, and no such range is 0.05 eV wide. Within that stretch it comes nearest at 5.19 eV, where ε is 1.8 + 7.6i across c and −1.8 + 7.5i along c."]}, "run_times": {"this_property": ["r²SCAN single point with independent-particle optics (3 atoms, 2,548 k-points, 16 empty bands): 5.7 min on 4 vCPUs (Intel Xeon)."]}}